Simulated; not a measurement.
{"formula": "Mn3PtN", "space_group": "Pm-3m", "property": "electric field gradients and quadrupole couplings", "method": {"name": "r²SCAN", "program": "dft", "known_error": "In our tests on 74 crystals, none a known magnet or with a U, 83 quadrupole couplings lay typically 10% from the measured ones, but small ones can be far off, and in four salts with nearly degenerate d orbitals Fe's Mössbauer splittings were mostly 1.6 to 3 times too large."}, "notes": ["The gradients are for atoms at rest. Vzz is the tensor's principal value of largest size. A coupling is the size of eQVzz/h, for the isotope's tabulated quadrupole moment Q (Stone, IAEA, INDC(NDS)-0833, 2021).", "Spin–orbit coupling is left out, which can move the gradients at and beside Pt. In our tests it moved some heavy elements' by next to nothing, and Bi's in Bi₂Se₃ by over half.", "The remaining notes are on the crystal's structure and ground state.", "r²SCAN can give a metal moments that are too large, or that the real one lacks, and can choose the wrong order.", "r²SCAN's large moments on Mn made several metals' volumes over 5% too large in our tests."], "caution": "Some of these results are doubtful; see the notes after them.", "structure": {"cell": {"a": 3.99}, "sites": [["Mn", "3c", 0, 0.5, 0.5], ["Pt", "1a", 0, 0, 0], ["N", "1b", 0.5, 0.5, 0.5]], "relaxed_in": "r²SCAN", "starting_structure": "a measured one from the Crystallography Open Database"}, "values": {"sites": {"Mn": {"Vzz_1e21_V_per_m2": -7.73, "asymmetry": 0.0, "Vzz_axis": "along ⟨100⟩ (towards a neighbouring N)", "isotope": "55Mn", "quadrupole_coupling_size_MHz": 61.7, "highest_NQR_line_MHz": 18.5}, "Pt": {"Vzz_1e21_V_per_m2": null}, "N": {"Vzz_1e21_V_per_m2": -0.92, "asymmetry": 0.0, "isotope": "14N", "quadrupole_coupling_size_MHz": 0.454, "highest_NQR_line_MHz": 0.34}}}, "ground_state": {"method": "r²SCAN", "program": "dft", "energy_above_hull_meV_per_atom": 0, "magnetic_order": "antiferromagnetic"}, "notes_on_the_results": {"notes": ["In 10²¹ V/m², Vzz comes out as −2.8 (asymmetry 0.00) at Pt. That isn't given as a value, since it's what is left of large parts that cancel, on which our codes have disagreed.", "By Löwdin's projections, Mn's d orbitals hold 5.53 electrons, and dxy + dx²−y² − (dxz + dyz)/2 − dz² is +0.06, with z along the axis of Vzz. These counts move charge from anions to cations, so they compare only between sites with like neighbours, and to about 0.03 electron. A positive imbalance makes Vzz more positive, but uneven p orbitals, which aren't counted, often outweigh it.", "At N, a coarser mesh of k-points may change the gradient by up to a quarter, or by 0.04 × 10²¹ V/m² where it is small.", "The gradients are those of the magnetic state, whose order, uneven filling of the orbitals or slight distortion can give a site a gradient or an asymmetry that the structure's symmetry forbids. Where it makes a site's atoms differ, the largest is given. Vzz runs from −7.73 to −4.39 at Mn. An NQR line leaves out the hyperfine field of that order, which would split it.", "The remaining notes are on the crystal's structure and ground state.", "In its magnetic order, a distortion strains the crystal by up to 2.1% and shifts atoms by up to 0.03 Å, which is averaged out in the structure that is given."]}, "run_times": {"this_property": ["r²SCAN single point with electric field gradients, 2 runs (10 atoms, spin-polarised): 20 s (1,440 k-points) and 60 s (3,150 k-points) on 16 vCPUs.", "r²SCAN single point (10 atoms, 720 k-points, spin-polarised): 40 s on 4 vCPUs (AMD EPYC).", "Together these used 24 vCPU-minutes."]}}